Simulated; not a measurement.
{"step": "CH2C(CH2)N* → CH2C(CH)N* + H*", "face": "η₂-CuAl(001)", "about": "Part of a network of reactions for the thermal atomic layer deposition of CuAl on itself. The slab was cut from the crystal at rev-vdW-DF2's lattice (a = 12.064, b = 4.085, c = 6.914 Å), and is 11.3 Å thick, with its lowest 70% of atoms held and Al and Cu outermost. That cell is monoclinic, with β = 124.9°. In rev-vdW-DF2 it had the lowest surface energy of 43 endings of 6 low-index faces that aren't polar, each in its smallest cell, at chemical potentials midway between those of the film's equilibria with its two neighbouring solids. In rev-vdW-DF2's tests of this slab with Cl, CO and an adatom, a finer k-mesh than the energies' moved an energy of adsorption by up to 0.02 eV (1.6%), a wider cell (where the site was the same) by 0.01 eV (1.1%), and more held layers by 0.05 eV (3.6%), where the percentages are of those energies' mean size. The film is taken to be this form of the crystal, though it may grow in another, or be amorphous.", "method": "Plane-wave PAW DFT in our DFT code. rev-vdW-DF2 made the structures and vibrations, from starts that learned potentials proposed, and r²SCAN+rVV10, optB88-vdW and RPBE are single points on those structures. optB88-vdW is close kin to rev-vdW-DF2, so their agreement shows little, and RPBE has no dispersion, so it binds large fragments too weakly. A star marks what is adsorbed. Each fragment is alone in its cell on a clean face, where a film that grows is crowded and rough. Energies are electronic, with no zero-point energy unless they say so. The slab is Al60Cu55, with its lowest 80 atoms held, in a cell of 1.23 nm² by 27.5 Å, with a dipole correction. Its k-mesh is 2×2 shifted for structures and 3×3 shifted for energies, which are extrapolated from a Gaussian smearing of 0.2 eV. Each energy had a search for lower electronic states. rev-vdW-DF2's also tested for a magnet, and the other methods have spin only where it found one. Wavenumbers are with the slab held still, so by the reduced mass the stretch of a bond to one of its atoms is too low, by up to about half where that atom is much the lighter. Reactants and products are each at their lowest found, and apart, from runs that aren't among those timed here. Atoms count as bonded within 1.22 times the sum of their covalent radii plus 0.1 Å, and hollows of different stacking aren't told apart.", "search": "The learned potential PET-MAD began 18 scans and 40 guesses with the bonds half made, and refined the lowest, which it also tried at 24 other places. Another learned potential climbed from 32 copies of the lowest tops. DFT tried 4 of the lowest paths, and a lower one may exist. Moves between sites and conformers are taken to be faster than the step. One calculator jumped between all these structures, which is the likely cause of any warning on its trajectory's energy.", "known_errors": ["Against 15 barriers of small molecules on Ru, Rh, Ir and NiAl, derived from measurements (three are those of functionals that match molecular beams, one of them RPBE), the mean absolute error was 0.41 eV (46% of the mean size) in rev-vdW-DF2, 0.50 (55%) in r²SCAN+rVV10, 0.35 (39%) in optB88-vdW and 0.16 (18%) in RPBE. On average rev-vdW-DF2 put the 7 from the gas 0.56 eV (77%) too low, the 5 splittings on the surface 0.29 eV (31%) too low and the 3 recombinations 0.28 eV (22%) too high. In rev-vdW-DF2, 29 differences between them of over 0.2 eV (0.87 on average) were 58% off, and 86% had the right sign. So rev-vdW-DF2 missed our pass mark (0.2 eV and 25%, with differences under 50% off and 85% right in sign). RPBE met it. Trends between faces are barely tested. No measured case had a halogen, a precursor or a large ligand, or was on Mo or a silicide.", "A random 162 steps were searched again on PET-MAD alone, about three times as hard and from another seed. In rev-vdW-DF2 its top was over 0.1 eV lower (about 14% of a typical barrier) in 24, and that much higher in 11. Only 10 of the lower ones were converged saddles that lead to the products, and those were at most 0.5 eV lower.", "As a test of the program alone, VASP made r²SCAN+rVV10 single points on the same structures for 1099 steps of smaller fragments without spin. Its barriers differed from our DFT code's by a mean 0.004 eV (0.6% of their mean size), and by at most 0.03."], "outcome": "The top is a saddle that was converged on DFT's forces, with a negative curvature along its mode. DFT relaxations from its two sides gave the structures before and after it. Those could stop at 0.05 eV/Å, so either may be a shelf and no true minimum.", "top_above_the_reactants_eV": {"rev-vdW-DF2": 2.01, "r²SCAN+rVV10": 2.19, "optB88-vdW": 2.04, "RPBE": 2.12, "range": "0.18 eV, 9% of their mean size (0.18 eV without RPBE)"}, "reaction_energy_eV": {"rev-vdW-DF2": 1.16, "r²SCAN+rVV10": 1.41, "optB88-vdW": 1.06, "RPBE": 1.22, "range": "0.35 eV, 29% of their mean size (0.35 eV without RPBE)", "signs": "agree"}, "rates": {"about": "By transition-state theory, at kT/h over the highest in free energy of the top and the two sides, with no tunnelling, diffusion or count of equivalent paths. Where two fragments meet, a constant is per site, and is to be multiplied by both coverages. The adsorbate's atoms vibrate harmonically on a rigid slab, with imaginary modes and those under 50 cm⁻¹ raised to that, which understates the entropy of what is loosely bound.", "°C": [200, 300, 400], "forward": {"rev-vdW-DF2_zero_point_change_to_the_top_eV": -0.18, "rev-vdW-DF2_prefactor_over_the_top_at_300_°C_per_s": "8.7e+12", "log10_rate_constant_per_s": {"rev-vdW-DF2": [-6.6, -3.1, -0.7], "r²SCAN+rVV10": [-8.5, -4.7, -2.0], "optB88-vdW": [-6.9, -3.4, -0.9], "RPBE": [-7.7, -4.1, -1.5], "range": [1.9, 1.6, 1.3], "range_without_RPBE": [1.9, 1.6, 1.3]}}, "backward": {"rev-vdW-DF2_zero_point_change_to_the_top_eV": -0.02, "rev-vdW-DF2_prefactor_over_the_top_at_300_°C_per_s": "7.6e+12", "log10_rate_constant_per_s": {"rev-vdW-DF2": [4.0, 5.5, 6.7], "r²SCAN+rVV10": [4.8, 6.3, 7.3], "optB88-vdW": [2.6, 4.4, 5.7], "RPBE": [3.5, 5.2, 6.4], "range": [2.2, 1.9, 1.6], "range_without_RPBE": [2.2, 1.9, 1.6]}}}, "in_rev-vdW-DF2": {"apart": {"CH2C(CH2)N*": "C to 1 Al (×2); N to 1 Al and 1 Cu", "CH2C(CH)N*": "C to 1 Al and 1 Cu; C to 1 Al (×2); N to 2 Al", "H*": "H to 1 Al"}, "along_the_path": {"before": {"eV_against_the_top_on_the_structures_mesh": -1.82, "parting_C1–H3_Å": 1.09, "bonded": "C to 1 Cu; C to 1 Al; N to 2 Al"}, "top": {"eV_against_the_top_on_the_structures_mesh": 0.0, "parting_C1–H3_Å": 1.88, "bonded": "C to 1 Al and 1 Cu; H to 1 Cu; C to 1 Al (×2); N to 2 Al"}, "after": {"eV_against_the_top_on_the_structures_mesh": -0.31, "parting_C1–H3_Å": 2.7, "bonded": "C to 1 Al and 1 Cu; H to 1 Al and 1 Cu; C to 1 Al (×2); N to 2 Al"}}, "at_the_top": {"bonds_to_the_slab_Å": {"C1–Al(s)": [2.01], "C1–Cu(s)": [2.12], "H3–Cu(s)": [1.55], "C4–Al(s)": [2.44], "C5–Al(s)": [2.09], "N8–Al(s)": [1.88, 2.02]}, "own_bonds_Å": {"C1–H2": 1.09, "C1–C4": 1.49, "C4–C5": 1.45, "C5–H6": 1.1, "C5–H7": 1.1, "C4–N8": 1.33}, "bader_charge_e": -2.59, "bader_charges_e": {"C1": -0.75, "H2": 0.04, "H3": -0.19, "C4": 0.5, "C5": -0.54, "H6": 0.02, "H7": 0.02, "N8": -1.68}, "work_function_eV": {"clean": 4.09, "with_it": 4.13}, "d_band_centre_of_the_bonded_atoms_when_clean_eV": -3.45, "largest_move_of_a_slab_atom_Å": 0.67, "wavenumbers_cm-1": "902i 182 233 281 335 370 403 459 498 654 685 716 807 890 897 1004 1024 1209 1364 1412 1659 2974 3044 3045", "structure_Å": "C1 0.00 0.00 1.77; H2 -0.44 -0.52 2.63; H3 0.59 -1.72 1.30; C4 1.31 0.70 1.88; C5 2.55 0.00 2.13; H6 2.47 -0.86 2.80; H7 3.42 0.64 2.35; N8 1.22 1.92 1.35; Cu(s) 0.16 -1.08 -0.05; Al(s) -0.56 1.47 0.51; Al(s) 2.79 -0.79 0.21; Al(s) 2.40 2.79 0.16"}}, "doubts": ["Some of these results are doubtful; see the notes after them."], "notes_on_the_results": {"doubts": ["CH2C(CH)N* moves an atom of the slab by 0.76 Å, so it doesn't simply lie on the face as that was cut."]}, "run_times": ["a search for a fragment's poses with the learned potential PET-MAD (123 atoms): 1,197 s on 16 vCPUs (Intel Xeon).", "a search for a step's saddles with the learned potential PET-MAD (123 atoms): 1,247 s on 16 vCPUs (AMD EPYC).", "rev-vdW-DF2 search for a saddle and its ends in our DFT code, with the learned potential PET-MAD choosing the steps, 2 runs (123 atoms): 850 to 977 s each on 16 vCPUs (AMD EPYC).", "rev-vdW-DF2 relaxation of a slab in our DFT code (115 atoms): 109 s on 16 vCPUs (Intel Xeon).", "rev-vdW-DF2 single point on a slab in our DFT code, with a search for lower electronic states, 3 runs (115 to 123 atoms): 61 to 967 s each on 16 vCPUs (Intel Xeon).", "r²SCAN+rVV10 single point on a slab in our DFT code, with a search for lower electronic states, 2 runs (115 to 123 atoms): 171 to 213 s each on 16 vCPUs (AMD EPYC).", "optB88-vdW single point on a slab in our DFT code, with a search for lower electronic states, 2 runs (115 to 123 atoms): 73 to 266 s each on 16 vCPUs (Intel Xeon).", "RPBE single point on a slab in our DFT code, with a search for lower electronic states, 2 runs (115 to 123 atoms): 43 to 57 s each on 16 vCPUs (AMD EPYC).", "searches for saddles and their ends with a learned potential, and not DFT (123 atoms): 20 s on one shared H100.", "rev-vdW-DF2 force constants of an adsorbate by finite differences in our DFT code, 2 runs (123 atoms): 386 to 558 s each on 16 vCPUs (AMD EPYC)."]}